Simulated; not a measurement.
{"formula": "CdNi(SO4)2", "space_group": "P-3m1", "property": "relaxed structure and formation energy", "method": {"name": "r²SCAN+U (U = 2.4 eV on Ni)", "program": "dft", "known_error": "On oxides and halides with a U in our tests, it missed measured formation enthalpies by 0.03 eV per atom and volumes by 1% on average. Its competing phases and elements may have used any of our builds. Put on one zero, their energies agreed within 0.13 meV per atom in nine of ten, but about one magnetic run in fifty ended in another state."}, "notes": ["A learned potential took the relaxation's first steps, and DFT finished it. No distortion of lower symmetry was looked for, except any that an order of spins or orbitals brings, so the crystal may be unstable against one.", "The hull is built from a list of measured and predicted phases of these elements, in the same method. Most of those were relaxed by a learned potential and then loosely by DFT, which in a few left the potential's cell as it was.", "The energies of the metals with a U, and of O₂, F₂ and Cl₂, each have a shift that is fitted to measured formation enthalpies.", "A label such as O1 counts that element's sites, in the structure's order.", "The formation energy is relative to hcp Cd, Ni's fitted energy, orthorhombic S₈ and O₂'s fitted energy.", "Our list of phases has no other structure of this formula, so none was compared.", "Its gap is called direct or indirect in the zone of the magnetic cell, which is twice as large as the crystal's primitive cell and folds its bands.", "In our tests on oxides of divalent Mn or Ni, the gap in r²SCAN with a U was mostly too narrow, by up to 1.8 eV.", "r²SCAN+U can choose the wrong magnetic order, or give one to a crystal that really has none."], "structure": {"cell": {"a": 5.098, "c": 6.394}, "sites": [["Cd", "1a", 0, 0, 0], ["Ni", "1b", 0, 0, 0.5], ["S", "2d", "1/3", "2/3", 0.2124], ["O", "2d", "1/3", "2/3", 0.9852], ["O", "6i", 0.1741, 0.8259, 0.2882]], "relaxed_in": "r²SCAN+U (U = 2.4 eV on Ni)", "before_relaxation": {"source": "a calculated one from the Alexandria database", "space_group": "P-3m1", "cell": {"a": 5.147, "c": 6.505}, "sites": [["Cd", "1a", 0, 0, 0], ["Ni", "1b", 0, 0, 0.5], ["S", "2d", "1/3", "2/3", 0.2147], ["O", "2d", "1/3", "2/3", 0.9901], ["O", "6i", 0.1744, 0.8256, 0.2897]]}}, "values": {"formation_energy_eV_per_atom": -1.507, "energy_above_hull_meV_per_atom": 70, "band_gap_eV": 3.96, "gap_is_direct": false, "least_direct_gap_eV": 4.09, "density_g_per_cm3": 4.19, "volume_Å3_per_atom": 11.99, "magnetic_order": "antiferromagnetic", "kind_of_order_is_decided_in_this_method": true, "net_moment_μB_per_formula_unit": 0.0, "dimensions_of_bonding": 3, "is_polar": false, "nearest_neighbours_Å": {"S–O": 1.45, "Ni–O": 2.05, "Cd–O": 2.4}, "neighbours": {"Cd": "12 O (6 at 2.40 and 6 at 2.95 Å)", "Ni": "6 O at 2.05 Å [NiO₆ octahedron, angles 81 to 99°]", "S": "4 O (1 at 1.45 and 3 at 1.49 Å)", "O1": "1 S at 1.45 Å and 3 Cd at 2.95 Å", "O2": "1 S at 1.49 Å, 1 Ni at 2.05 Å (S–O–Ni 158°) and 1 Cd at 2.40 Å"}, "shortest_distances_of_other_pairs_Å": {"Cd–Ni": 3.2, "Cd–S": 3.24}, "lowest_mixture_of_other_formulas": [{"formula": "CdSO4", "space_group": "Pmn2_1", "share_of_atoms": 0.5, "formation_energy_eV_per_atom": -1.632, "structure_is_from": "the Materials Project"}, {"formula": "NiSO4", "space_group": "Cmcm", "share_of_atoms": 0.5, "formation_energy_eV_per_atom": -1.521, "structure_is_from": "the Materials Project"}], "energy_above_that_mixture_meV_per_atom": 70}, "notes_on_the_results": {"notes": ["Through its 12 O, Cd shares faces with 2 Ni, and edges with 6 Cd and 6 S. Through its 6 O, Ni shares faces with 2 Cd, and corners with 6 S. Through its 4 O, S shares edges with 3 Cd, and corners with 3 Ni.", "Occupations of the d shells' natural orbitals, out of 1 for each spin, with U = 2.4 eV on Ni: Ni, majority 1.00 × 3, 0.99 × 2 and minority 1.00 × 3, 0.10 × 2."]}, "run_times": {"relaxation_and_ground_state": ["The learned potential PET-OMat, first guess at the structure, which DFT may not use (12 atoms): 7 s on 4 vCPUs (AMD EPYC).", "r²SCAN+U single point, 6 runs: from 5 s (12 atoms, 100 k-points, light settings) to 9 s (12 atoms, 288 k-points, spin-polarised) on 4 vCPUs (AMD EPYC), summing to 45 s.", "r²SCAN+U single point, 3 runs (24 atoms, spin-polarised): from 6 s (72 k-points, light settings) to 12 s (144 k-points) on 16 vCPUs (AMD EPYC), summing to 24 s.", "r²SCAN+U relaxation (12 atoms, 100 k-points, spin-polarised, 6 steps): 5 s on 16 vCPUs (AMD EPYC).", "r²SCAN+U single point with band energies, 2 runs (24 atoms, 144 k-points, spin-polarised): 13 s (bands at 25 k-points) and 18 s (bands at 80 k-points) on 16 vCPUs (AMD EPYC).", "Together these used 19 vCPU-minutes."]}}